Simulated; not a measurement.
{"subject": "Diffusion of one Ni adatom at a B step (with a triangular microfacet) of Pd(111)", "series": ["Adatoms at a B step (with a triangular microfacet) of Pd(111), in which the adatom changes", "Ni adatoms at a B step (with a triangular microfacet) of metals' close-packed faces, in which the substrate's metal changes"], "substrate": "The cell has Pd₉₆ and one adatom, in 10.96 × 12.85 Å at 90°, and is 24.9 Å high. It was cut from the fcc crystal (a = 3.875 Å in PBEsol), with close-packed rows along x, and its lowest 48 atoms are held. The slab is the vicinal (3 3 2) face, whose straight steps have no kinks and lie only five or six rows apart. The clean slab was relaxed in each semilocal method, also from one random shake, which found nothing lower by over 0.02 eV. No other reconstruction was tried, whatever the real face does.", "method": {"PBEsol": "Plane-wave PAW in the DFT code, with a cutoff of 420 eV (the middle of a smooth one), 3 × 3 k-points centred on Γ, Gaussian smearing of 0.15 eV extrapolated to zero, and a dipole correction. Spin is collinear, with a free moment. Each site and saddle is converged to 0.03 eV/Å on DFT's own forces, and each saddle's DFT curvature along its path is negative or nearly zero, unless a doubt says otherwise. Forces had an SCF tolerance of 1e-6 eV an atom, which is looser than the default. Each energy had the default, and the program's search for lower electronic states. In a magnetic slab that search keeps the order of the slab's moments.", "r²SCAN+rVV10": "Converged in the same way at its own lattice constant (+0.4%), with a cutoff of 510 eV. Its points began at PBEsol's, and it had no search of its own for other sites or paths.", "RPBE": "Converged in the same way at its own lattice constant (+2.7%), with a cutoff of 420 eV. Its points began at PBEsol's, and it had no search of its own for other sites or paths.", "search": "The learned potential PET-OMat-S v1.0.0 and then PET-MAD-S v1.6.0, corrected to this case's 29 PBEsol points, proposed the structures. From 19 unlike places it found 7 sites and traced 5 paths between sites, and 3 exchanges with one surface atom, of which DFT followed the lowest if it came within about 0.6 eV of the hops. Every energy here is DFT's, but which sites a saddle joins, and the stability of each point in other directions, rest on that corrected potential.", "left_out": "The energies have no zero-point or thermal part, and no spin–orbit coupling. The cell is neutral, and the surface has no defects but those named."}, "known_errors": ["Against 5 measured barriers along steps, r²SCAN+rVV10's median error is 35% (0.27 eV), and against 10 measured Ehrlich–Schwoebel barriers it is 0.15 eV (120% of their mean size), with 0.68 eV the worst. PBEsol's are 39% and 136%, and RPBE's 30% and 98%. Always guessing the median measured value would err by 18% and 0.05 eV (44%), so both miss our marks. It was noticed afterwards that one measured descent probably counts from a trap at the step's brink. Counted so, r²SCAN+rVV10's median error falls to 0.10 eV (85%), which still misses. Real steps have kinks, at which descent can be easier. On flat faces, mostly of metals, r²SCAN+rVV10's barriers have a median error of 26% against 87 measurements, which misses our mark of 20%.", "Against 26 measured adsorption energies of metal atoms, nearly all on metals, r²SCAN+rVV10's median error is 26% (0.53 eV; always guessing the measured median gives 15%), and it binds too strongly in 21. That misses our mark of 10%.", "A harder search from other starts, begun on another potential, was made for 7 random cases of this sort (1 slower one had not ended, and may do worse). It changed none of 27 barriers by over 0.03 eV, and 1 more had a value in only one of the searches. Rearranged structures are only met by chance, and it met one over 0.1 eV below the usual search's lowest in none of those cases.", "In 4 random cases at steps, one more layer with a finer k-mesh and more vacuum changed barriers by a mean of 0.02 eV (4% of their mean size) and at most 0.05 eV, and adsorption energies by a mean of 0.01 eV (1% or less of their mean size) and at most 0.01 eV. It changed one case's Ehrlich–Schwoebel barriers by more, from +0.09 to -0.06 eV by a hop, and from -0.07 to -0.16 by exchange. Wider terraces weren't tried. "], "meanings": "An adsorption energy is from the clean slab and the free atom, and is negative where the atom binds. The terrace's hop runs along the step, between the first and second rows behind the edge's own. A barrier for descending counts from the lowest site at the brink, or from the terrace's if the brink has none. An Ehrlich–Schwoebel barrier is the descent's saddle less that of the terrace's hop. In an exchange the adatom takes the place of an atom of the edge, and pushes it out to the step's foot. Exchange on the terrace and along the foot isn't covered, though on some (100) faces it is the terrace's easier move.", "doubts": ["Some of these results are doubtful; see the notes after them."], "energies_eV": {"barrier for hopping on the terrace": {"PBEsol": 0.147, "r²SCAN+rVV10": 0.174, "RPBE": 0.144}, "barrier for hopping along the step's foot": {"PBEsol": 0.394, "r²SCAN+rVV10": 0.405, "RPBE": 0.33}, "barrier for descending by a hop": {"PBEsol": 0.737, "r²SCAN+rVV10": 0.769, "RPBE": 0.63}, "Ehrlich–Schwoebel barrier, by a hop": {"PBEsol": 0.605, "r²SCAN+rVV10": 0.645, "RPBE": 0.503}, "barrier for descending by exchange": {"PBEsol": 0.239, "r²SCAN+rVV10": 0.207, "RPBE": 0.205}, "Ehrlich–Schwoebel barrier, by exchange": {"PBEsol": 0.107, "r²SCAN+rVV10": 0.083, "RPBE": 0.078}, "energy at the step's foot, from the terrace": {"PBEsol": -0.829, "r²SCAN+rVV10": -0.794, "RPBE": -0.624}, "adsorption energy at the step's foot": {"PBEsol": -4.784, "r²SCAN+rVV10": -4.49, "RPBE": -3.575}}, "agreement_between_methods": ["The barrier for hopping along the step's foot spans 0.075 eV among these 3 methods, or 20% of their mean size.", "The adsorption energy at the step's foot spans 1.209 eV among these 3 methods, or 28% of their mean size.", "Of descent by a hop and descent by exchange, descent by exchange is lower in PBEsol, r²SCAN+rVV10 and RPBE.", "They agree on the sign of each energy that more than one of them gives."], "rates_per_second": {"about": "At 25, 100, 250 and 400 °C, for crossing one copy of that saddle from the site that its barrier counts from, by transition-state theory with no tunnelling or recrossing. Every method takes PBEsol's prefactors, which treat the adatom alone, on a held slab, as a quantum harmonic oscillator. The prefactors haven't been checked against measurements, and an error of 0.1 eV in a barrier changes a rate 49-fold at 25 °C and 5.6-fold at 400 °C.", "hopping on the terrace": {"prefactor": "2.7e12, 2.7e12, 2.7e12, 2.7e12 (from vibrations of 3.6, 3.8 and 6.5 THz at the site, and 4.9 and 6.5 THz across the saddle)", "note": "The barrier is under 3 kT from 400 °C in PBEsol, r²SCAN+rVV10 and RPBE. The motion is then no longer by separate hops, and the rate is only a scale.", "PBEsol": "8.9e9, 2.8e10, 1.0e11, 2.1e11", "r²SCAN+rVV10": "3.1e9, 1.2e10, 5.7e10, 1.3e11", "RPBE": "1.0e10, 3.1e10, 1.1e11, 2.3e11", "fastest_over_slowest": "3.2, 2.5, 1.9, 1.7"}, "hopping along the step's foot": {"prefactor": "2.4e12, 2.4e12, 2.4e12, 2.4e12 (from vibrations of 3.0, 4.8 and 6.1 THz at the site, and 5.4 and 6.7 THz across the saddle)", "PBEsol": "5.2e5, 1.1e7, 3.8e8, 2.7e9", "r²SCAN+rVV10": "3.4e5, 8.1e6, 3.0e8, 2.2e9", "RPBE": "6.3e6, 8.4e7, 1.6e9, 8.1e9", "fastest_over_slowest": "19, 10, 5.3, 3.6"}, "descending by a hop": {"prefactor": "2.8e12, 2.8e12, 2.8e12, 2.8e12 (from vibrations of 3.6, 3.7 and 6.5 THz at the site, and 4.9 and 6.3 THz across the saddle)", "PBEsol": "9.8e-1, 3.1e2, 2.2e5, 8.5e6", "r²SCAN+rVV10": "2.8e-1, 1.2e2, 1.1e5, 4.9e6", "RPBE": "6.3e1, 8.7e3, 2.4e6, 5.4e7", "fastest_over_slowest": "2.2e2, 75, 22, 11"}, "descending by exchange": {"prefactor": "2.7e12, 2.7e12, 2.7e12, 2.7e12 (assumed to be that for hopping on the terrace, so these rates may be tenfold off or more)", "PBEsol": "2.5e8, 1.6e9, 1.3e10, 4.4e10", "r²SCAN+rVV10": "8.6e8, 4.3e9, 2.7e10, 7.6e10", "RPBE": "9.3e8, 4.6e9, 2.9e10, 7.9e10", "fastest_over_slowest": "3.8, 2.9, 2.1, 1.8"}}, "sites_and_saddles_in_PBEsol": {"terrace site": {"nearest_neighbours_A": "3 Pd at 2.39", "distance_beyond_the_edge's_row_A": -3.04, "height_over_the_edge's_row_A": 1.85, "most_displaced_atom_of_the_slab": "Pd, by 0.06 Å", "adatom's_Bader_charge_e": 0.29, "adatom's_Hirshfeld_moment_muB": 1.06, "cell's_moment_muB": 6.6, "change_in_the_work_function_eV": -0.31, "atoms_around_the_adatom_A": "Ni 0.00 0.00 0.00; Pd 1.42 1.05 -1.61; Pd -1.42 1.05 -1.61; Pd 0.00 -1.31 -2.00; Pd 0.00 3.31 -1.28; Pd 2.74 -1.27 -1.98; Pd -2.74 -1.27 -1.98"}, "saddle on the terrace": {"energy_over_the_terrace_site_eV": 0.147, "nearest_neighbours_A": "2 Pd at 2.32", "distance_beyond_the_edge's_row_A": -3.46, "height_over_the_edge's_row_A": 1.81, "most_displaced_atom_of_the_slab": "Pd, by 0.16 Å", "adatom's_Bader_charge_e": 0.28, "adatom's_Hirshfeld_moment_muB": 1.04, "cell's_moment_muB": 6.45, "change_in_the_work_function_eV": -0.28, "adatom's_rough_share_of_the_motion_along_the_path": 0.95, "atoms_around_the_adatom_A": "Ni 0.00 0.00 0.00; Pd -0.76 -0.95 -1.98; Pd 0.75 1.55 -1.56; Pd 1.98 -0.85 -1.78; Pd -2.00 1.38 -1.42; Pd 0.66 -3.19 -2.29; Pd -0.69 3.75 -1.18; Pd 3.44 1.44 -1.50; Pd 0.67 0.32 -3.96; Pd -3.46 -0.88 -1.89"}, "site at the brink": {"energy_over_the_terrace_site_eV": 0.015, "nearest_neighbours_A": "2 Pd at 2.38, 1 Pd at 2.40", "distance_beyond_the_edge's_row_A": -1.5, "height_over_the_edge's_row_A": 1.81, "most_displaced_atom_of_the_slab": "Pd, by 0.08 Å", "adatom's_Bader_charge_e": 0.27, "adatom's_Hirshfeld_moment_muB": 1.09, "cell's_moment_muB": 8.1, "change_in_the_work_function_eV": -0.29, "atoms_around_the_adatom_A": "Ni 0.00 0.00 0.00; Pd 1.41 -0.52 -1.85; Pd -1.41 -0.52 -1.85; Pd 0.00 1.87 -1.51; Pd 0.00 -2.80 -2.22; Pd 2.74 1.80 -1.51; Pd -2.74 1.80 -1.51; Pd 0.00 0.76 -3.91"}, "saddle of the descent by a hop": {"energy_over_the_terrace_site_eV": 0.752, "nearest_neighbours_A": "2 Pd at 2.30", "distance_beyond_the_edge's_row_A": 0.97, "height_over_the_edge's_row_A": 1.51, "most_displaced_atom_of_the_slab": "Pd, by 0.12 Å", "adatom's_Bader_charge_e": 0.24, "adatom's_Hirshfeld_moment_muB": 1.13, "cell's_moment_muB": 10.72, "change_in_the_work_function_eV": -0.26, "adatom's_rough_share_of_the_motion_along_the_path": 0.98, "atoms_around_the_adatom_A": "Ni 0.00 0.00 0.00; Pd -1.48 -0.66 -1.63; Pd 1.48 -0.66 -1.63; Pd 0.00 -2.92 -1.97; Pd 0.00 0.66 -3.48; Pd -4.14 -0.67 -1.65; Pd 4.14 -0.67 -1.65; Pd -2.75 -2.98 -1.98; Pd 2.75 -2.98 -1.98; Pd 2.75 0.68 -3.54; Pd -2.75 0.68 -3.54; Pd -1.37 2.98 -3.15; Pd 1.37 2.98 -3.15"}, "saddle of the descent by exchange": {"energy_over_the_terrace_site_eV": 0.254, "nearest_neighbours_A": "1 Pd at 2.30, 1 Pd at 2.36, 1 Pd at 2.39", "distance_beyond_the_edge's_row_A": -0.96, "height_over_the_edge's_row_A": 1.39, "most_displaced_atom_of_the_slab": "Pd, by 0.82 Å", "adatom's_Bader_charge_e": 0.26, "adatom's_Hirshfeld_moment_muB": 1.08, "cell's_moment_muB": 9.16, "change_in_the_work_function_eV": -0.15, "adatom's_rough_share_of_the_motion_along_the_path": 0.35, "atoms_around_the_adatom_A": "Ni 0.00 0.00 0.00; Pd -0.07 2.00 -1.13; Pd 1.37 -1.16 -1.54; Pd -1.46 -1.14 -1.51; Pd 2.58 1.19 -1.17; Pd -2.71 1.20 -1.18; Pd -0.05 0.22 -3.44; Pd -0.05 -3.41 -1.92"}, "site at the step's foot": {"energy_over_the_terrace_site_eV": -0.829, "nearest_neighbours_A": "1 Pd at 2.37, 2 Pd at 2.51, 2 Pd at 2.54", "distance_beyond_the_edge's_row_A": 2.22, "height_over_the_edge's_row_A": -0.26, "most_displaced_atom_of_the_slab": "Pd, by 0.18 Å", "adatom's_Bader_charge_e": 0.27, "adatom's_Hirshfeld_moment_muB": 0.95, "cell's_moment_muB": 7.49, "change_in_the_work_function_eV": -0.04, "atoms_around_the_adatom_A": "Ni 0.00 0.00 0.00; Pd 0.00 -0.94 -2.18; Pd 1.37 1.42 -1.56; Pd -1.37 1.42 -1.56; Pd 1.36 -2.14 -0.11; Pd -1.36 -2.14 -0.11; Pd 2.75 -0.86 -2.02; Pd -2.75 -0.86 -2.02; Pd 0.00 3.73 -1.22"}, "saddle along the step's foot": {"energy_over_the_terrace_site_eV": -0.435, "nearest_neighbours_A": "2 Pd at 2.34, 2 Pd at 2.51", "distance_beyond_the_edge's_row_A": 2.13, "height_over_the_edge's_row_A": -0.27, "most_displaced_atom_of_the_slab": "Pd, by 0.22 Å", "adatom's_Bader_charge_e": 0.3, "adatom's_Hirshfeld_moment_muB": 1.08, "cell's_moment_muB": 9.37, "change_in_the_work_function_eV": -0.08, "adatom's_rough_share_of_the_motion_along_the_path": 0.86, "atoms_around_the_adatom_A": "Ni 0.00 0.00 0.00; Pd 0.00 1.63 -1.68; Pd 0.00 -2.34 0.00; Pd 1.36 -0.80 -1.95; Pd -1.37 -0.80 -1.95; Pd 2.72 -2.16 -0.07; Pd -2.73 -2.16 -0.07; Pd 2.73 1.51 -1.58; Pd -2.74 1.51 -1.58; Pd 0.00 -3.20 -2.49; Pd 0.00 0.31 -4.09"}}, "clean_surface": {"work_function_eV": {"PBEsol": 5.19, "r²SCAN+rVV10": 5.08, "RPBE": 4.87}, "largest_Hirshfeld_moment_of_an_atom_muB": {"PBEsol": 0.0, "r²SCAN+rVV10": 0.47, "RPBE": 0.37}}, "free_atom": {"moment_muB": {"PBEsol": 2.0, "r²SCAN+rVV10": 2.0, "RPBE": 2.0}}, "notes_on_the_results": {"doubts": ["For the clean slab, the program warned in PBEsol that it couldn't rule out a lower magnetic state.", "The clean slab is magnetic in r²SCAN+rVV10 (up to 0.47 μB on an atom) and RPBE (up to 0.37 μB on an atom), but not in PBEsol. That magnetism may be an error of the functional, which its values then carry."]}, "run_times": ["r²SCAN+rVV10 relaxation of a bulk metal in the DFT code (1 atoms): 9 s on 8 vCPUs (AMD EPYC).", "r²SCAN+rVV10 relaxation of a clean slab (96 atoms): 2,330 s on 16 vCPUs (Intel Xeon).", "PBEsol relaxation of a bulk metal in the DFT code (1 atoms): 7 s on 8 vCPUs (AMD EPYC).", "PBEsol relaxation of a clean slab, 2 runs (96 atoms): 336 to 835 s each on 16 vCPUs (AMD EPYC, AMD EPYC 9755).", "search for sites and paths on the learned potential PET-OMat-S v1.0.0 (97 atoms): 303 s on 8 vCPUs (AMD EPYC).", "PBEsol single points that steer the search in the DFT code, 7 runs (97 atoms): 22 to 28 s each on one H100.", "search for sites and paths on the learned potential PET-MAD-S v1.6.0, corrected to the DFT points so far, 2 runs (97 atoms): 367 to 412 s each on 8 vCPUs (Intel Xeon).", "PBEsol points that settle a minimum, and its search for lower states, in the DFT code, 3 runs (97 atoms): 40 to 44 s each on one H100.", "PBEsol points that settle a saddle, and its search for lower states, in the DFT code, 4 runs (97 atoms): 45 to 63 s each on one H100.", "PBEsol single point of a clean slab, with the search for lower states, in the DFT code (96 atoms): 1,041 s on 16 vCPUs (AMD EPYC).", "PBEsol states of a free atom in the DFT code (1 atoms): 58 s on 8 vCPUs (AMD EPYC).", "PBEsol single points for the adatom's vibrations in the DFT code, 6 runs (97 atoms): 42 to 61 s each on one H100.", "r²SCAN+rVV10 single point of a clean slab, with the search for lower states, in the DFT code (96 atoms): 2,146 s on 16 vCPUs (AMD EPYC 9755).", "r²SCAN+rVV10 states of a free atom in the DFT code (1 atoms): 150 s on 8 vCPUs (AMD EPYC).", "r²SCAN+rVV10 points that settle a minimum, and its search for lower states, in the DFT code, 4 runs (97 atoms): 63 to 147 s each on one H100.", "r²SCAN+rVV10 points that settle a saddle, and its search for lower states, in the DFT code, 4 runs (97 atoms): 85 to 191 s each on one H100.", "RPBE relaxation of a bulk metal in the DFT code (1 atoms): 12 s on 8 vCPUs (AMD EPYC).", "RPBE relaxation of a clean slab, 2 runs (96 atoms): 258 to 980 s each on 16 vCPUs (AMD EPYC 9755).", "RPBE single point of a clean slab, with the search for lower states, in the DFT code (96 atoms): 571 s on 16 vCPUs (AMD EPYC).", "RPBE states of a free atom in the DFT code (1 atoms): 18 s on 8 vCPUs (AMD EPYC).", "RPBE points that settle a minimum, and its search for lower states, in the DFT code, 4 runs (97 atoms): 45 to 48 s each on one H100.", "RPBE points that settle a saddle, and its search for lower states, in the DFT code, 4 runs (97 atoms): 59 to 111 s each on one H100."]}